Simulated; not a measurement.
{"film": "Ir", "face": "Ir(111)", "precursor": "Ir(MeCp)(chd)", "co_reactants": ["(CH3)2NNH2"], "abbreviations": {"MeCpH": "1-methylcyclopentadiene, C6H8", "MeCp": "methylcyclopentadienyl, C6H7", "chd": "1,3-cyclohexadiene, C6H8", "C6H6": "benzene, C6H6"}, "about": "A calculated cycle of thermal atomic layer deposition (ALD), in growth on one face of the film itself, so it says nothing of nucleation on another material. Its values are calculated, and use a measurement only where they say so. The precursor and the process may never have been tried, and volatility wasn't calculated. * marks an adsorbed species, (g) a gas and (s) a solid. Formulas show which atoms are joined, and no multiple bonds.", "caveat": "In rev-vdW-DF2's tests of this slab with Cl, CO and an adatom, a finer k-mesh than the energies' moved an energy of adsorption by up to 0.02 eV (1.0%), a wider cell (where the site was the same) by 0.05 eV (2.3%), and more held layers by 0.06 eV (2.9%), where the percentages are of those energies' mean size.", "series": ["Thermal ALD on Ir(111) with (CH3)2NNH2, in which the metal's precursor changes", "Thermal ALD on Ir(111) from Ir(MeCp)(chd), in which the co-reactant changes", "Thermal ALD from Ir(MeCp)(chd) and (CH3)2NNH2, in which the film or its face changes"], "conditions": "Ir(MeCp)(chd) at 10 Pa for 2 s, then (CH3)2NNH2 at 100 Pa for 10 s, each followed by 5 s in vacuum.", "method": {"slab": "The slab was cut from the crystal at rev-vdW-DF2's lattice (a = 3.859 Å), and is 11.1 Å thick, with its lowest 67% of atoms held.", "dft": "Plane-wave PAW DFT in our DFT code. Each adsorbed fragment and each step was calculated alone on a slab about 11 to 14 Å wide. Learned potentials proposed poses and paths, and rev-vdW-DF2 gave the structures and the adsorbates' harmonic vibrations. r²SCAN+rVV10, optB88-vdW and RPBE are single points on those. optB88-vdW is close kin to rev-vdW-DF2, so their agreement shows little. RPBE has no dispersion, and can leave a molecule unbound on those structures, which acts as a false barrier to its landing, so its kinetics means little for bulky precursors.", "network": "The steps were listed by rule: the loss of each ligand, the scissions of small fragments, chosen transfers of H and of ligands, and the ways to volatile products. A step outside that list may be faster. A metal complex or silane that any of our cycles doses is taken only in the pose in which it lands, even where a step makes it on the face. Some have a form that is lower by 0.2 to about 2 eV, so such a step can be far too slow. A larger ligand breaks down only by the one or two routes that a rough search with the learned potential PET-MAD found easiest, and takes H in one order. That choice matters: for one Ru precursor, adding other cycles' carbon fragments cut the growth 7 to 600 times, and the precursor's own deposition thousands of times.", "rates": "Harmonic transition-state theory, on the adsorbates' own modes less a saddle's lowest, with those under 50 cm⁻¹ raised to that, and ideal gases with their full entropy. There's no tunnelling, and equivalent paths count once. Diffusion and a molecule's landing in its adsorbed state are assumed to have no barrier. An atom joins or leaves a solid, with no barrier, as a bare adatom. On a flat face a lone one usually lies well above the solid, so the last ligand may leave more easily at a real step or island. A metal atom can also do so with one of the face's O, as at a kink, and in a further run with one halogen. Either can give etching, which may or may not be real. Where DFT's layers of a compound film's own elements, or of Al or Zn, gather into islands, atoms also pass straight between those and the solids, which can speed etching as well as growth, though a step's values are a lone adatom's. Other atoms first have to leave theirs.", "simulation": "Our own mean-field rate equations, with 15 sites a nm² and nothing fitted to measurements, ran from the clean face for up to 100 cycles. Residues can go on building up for thousands, so even a growth that isn't marked as still changing may later fall, or stop. By-products never return, one with a metal, Si or B but no C or H leaves no faster than its vapour pressure in that functional allows (where it isn't also a reactant, and the calculated solids and 100 Pa of O2 can make it up; RPBE's is often many powers of ten above the others', and can give false etching), and the face keeps its structure. In a cycle, residues stay on top and block the face, and a solid that their chemical potentials favour is only noted. The precursor was also run by itself, on the steps that all its cycles on this face share, and once more with its metal's carbides, nitrides, oxides and phosphides free to grow and one atomic layer of the film within reach. Any carbon of its own can also become graphite, with no barrier, in a third such run, and in no other. In those three its own O, and its N except on a nitride, are crowded as its other fragments are. No other solid has a surface of its own, so the model can miss the growth of an oxide that ends a real window. The cycles ended sooner only where they repeated exactly, or were very slow to integrate. Any others are marked as still changing if their deposit varied by over 5% plus 0.005 atoms a nm² in the last 30, unless they swing. A swing's mean can depend on the time steps. Bare foreign adatoms that are under 1e-20 a site name no solid, unless the face also holds islands of them, or bare carbon chains.", "crowding": "A fragment's binding weakens as in DFT's layers of it, or of one with the same two or more atoms other than H, and steeply beyond the densest, which a small cell can make too sharp for a large ligand. Any other, and NH3, is raised by the layer's spreading pressure times its van der Waals footprint, and if it's volatile by at most its binding. Any attraction in DFT's layers is left out, unless single atoms gather into islands. A gas with a calculated vapour pressure counts as volatile above 1e-4 Pa, a sharp switch that can itself start or stop the growth. Only this cycle's own layers lend their curves, so another cycle on this face may crowd the same fragment differently. A molecule that may lie on top of the layer takes almost no room, so one that evaporates slowly can pile up past a layer. A metal complex's saddle is raised as its reactants are, and any other by the mean of its two sides. There are no hydrogen bonds between unlike species, so NH3 and H2O are hindered too much. In 5678 of our rev-vdW-DF2 calculations of a fragment or a saddle in a layer of another, made after this rule was chosen, the mean rise was 0.52 eV, and 0.80 eV by this rule, whose mean error was 0.50 eV (77% of the rises' mean size). 40% of those layers were of O, CO, Cl or F, and 75% on pure metals. A full layer can jam, since a step's products need their whole size in it, which can give a false lack of growth. Growth can be very sensitive to those sizes: making one residue 7% smaller cut one cycle's a hundredfold, and giving fragments that differ only in H their own sizes, in place of one, moved some onsets by over 200 K, in several functionals alike. The model also assumes that H crowds only H, that bare metal atoms crowd only each other, that a co-reactant's own O, N, halogen, Si, B, Al or Zn species crowd only each other (but for O beside a halide or oxide precursor), and that all the rest crowd each other. In DFT's layers those groups do crowd each other. The assumption stands in for a real layer's defects and for reactions on top of it, so the groups' amounts can add up to more than a real face holds. One further run has a single group. Where a layer was calculated in two cells, and its lone fragment binds more strongly in the wider one than in the narrower, that gain counts as part of the crowding here, also for the fragments that take its curve, and so isn't in the printed steps."}, "checks_against_measurements": ["This model missed our pass mark against published processes (70% of each outcome right, and temperatures within 50 K, better than guessing their median and 75% in order). So did an earlier version, whose cases guided its changes. It ran at its own doses, on flat faces, and is fitted to no case, but wasn't built blind to any. Growth counted, self-limited or not, at any temperature that the paper tried, unless one foreign solid stayed favoured. The figures are rev-vdW-DF2's. Its new cases are too few for a pass. Of 6 processes that grew the metal, it grew it in 3, but all of those are just old cases with one more dose. In 6 that grew an oxide or a nitride, it grew no metal, but nothing else either. For 7 precursors, its temperatures of decomposition were a mean 219 K from the published ones (42% of the absolute temperature; +162 K with its sign), or 120 K (23%; +40 K) if their carbon can become graphite, against 85 K for guessing their median. Many of the published ones are only upper bounds, and one is disputed. On the old cases, which are no test of the changes, it grew the metal in 19 of the 24 that did (RPBE in 4, and rev-vdW-DF2 in 2 if every adsorbate crowds every other), and wrongly in 3 of the 11 that didn't. It was off by 78 K (16%; +58 K) in 18 lowest reported temperatures of growth, against 47 K for guessing, and by 267 K (50%; +255 K) in 8 of decomposition, or 126 K (24%; +37 K) with graphite, against 86 K. Temperatures outside 50 to 650 °C count as those ends, and without graphite 9 of the 15 precursors didn't decompose below 650 °C. Most of the processes that grew the metal burn the ligands of Ru, Rh or Ir, and none confirms the model's growth from a chloride, or of a silicide or an aluminide.", "Against the tabulated enthalpies of 26 whole reactions of 12 precursors (halides, carbonyls and RuO₄), for each molecule of precursor, the mean absolute error was 1.57 eV (47% of the mean size) in rev-vdW-DF2, 1.59 (47%) in r²SCAN+rVV10, 1.94 (57%) in optB88-vdW and 1.76 (52%) in RPBE. Every one was too far uphill in every method, so the methods' spread doesn't show this error. VASP repeated three of them in all but RPBE, and was a further 0.05 to 0.36 eV uphill (2% to 13% of the error). In rev-vdW-DF2, 93 differences between them of over 0.3 eV (5.1 on average) were 15% off, and 95% had the right sign. So rev-vdW-DF2 missed our pass mark (0.5 eV and 15%). For 3 that burn two precursors' ligands, the mean absolute error was 5.53 eV (8.9% of the mean size) in rev-vdW-DF2, 4.46 (7.1%) in r²SCAN+rVV10, 5.67 (9.1%) in optB88-vdW and 4.88 (7.8%) in RPBE. So rev-vdW-DF2 missed our pass mark (the same).", "Against 15 barriers of small molecules on Ru, Rh, Ir and NiAl, derived from measurements (three are those of functionals that match molecular beams, one of them RPBE), the mean absolute error was 0.41 eV (46% of the mean size) in rev-vdW-DF2, 0.50 (55%) in r²SCAN+rVV10, 0.35 (39%) in optB88-vdW and 0.16 (18%) in RPBE. On average rev-vdW-DF2 put the 7 from the gas 0.56 eV (77%) too low, the 5 splittings on the surface 0.29 eV (31%) too low and the 3 recombinations 0.28 eV (22%) too high. In rev-vdW-DF2, 29 differences between them of over 0.2 eV (0.87 on average) were 58% off, and 86% had the right sign. So rev-vdW-DF2 missed our pass mark (0.2 eV and 25%, with differences under 50% off and 85% right in sign). RPBE met it. Trends between faces are barely tested. No measured case had a halogen, a precursor or a large ligand, or was on Mo or a silicide.", "Against 9 binding energies of H, O and small molecules on Ru, Rh and Ir, derived from measurements, the mean absolute error was 0.33 eV (29% of the mean size) in rev-vdW-DF2, 0.49 (43%) in r²SCAN+rVV10, 0.33 (29%) in optB88-vdW and 0.29 (25%) in RPBE. In rev-vdW-DF2, all of them were too strong. RPBE's error is mostly that of NH₃ and two alkanes, which it binds too weakly or not at all. In rev-vdW-DF2, 7 differences between them of over 0.2 eV (0.61 on average) were 25% off, and 100% had the right sign. So rev-vdW-DF2 missed our pass mark (0.2 eV and 25%, with differences under 50% off and 85% right in sign). Trends between faces are barely tested. No measured case had a halogen, a precursor or a large ligand, or was on Mo or a compound."], "this_network": {"fragments": 96, "steps": {"with a saddle": 136, "with an estimated top": 4}, "layers": 13}, "how_steps_are_given": "Each functional's list is the reaction energy and the barrier (electronic, in eV), and log10 of the rate constant per second at 200, 300 and 400 °C. All are for the bare face, and count from reactants that lie apart, so crowding changes them. A rate is the constant times each reactant's coverage, and a landing's is for one site at its dose's pressure. The bonds and the prefactor are rev-vdW-DF2's, and the prefactor goes with the electronic barrier at 300 °C. The lists of fastest steps rank only scissions, chosen transfers and desorption, and not additions or most other reverse steps, which may be faster.", "cycle": {"simulation": "rev-vdW-DF2's at 400 °C", "outcome": "no growth of Ir, with solid C favoured", "route": "A closed route for one unit of film, which doesn't run at any useful rate. It's pieced together from the commonest steps in any of that simulation's cycles, with a preference for taking up a co-reactant and for ordinary by-products.", "net": {"reaction": "Ir(MeCp)(chd)(g) + 21/2 (CH3)2NNH2(g) → Ir(s) + C6H6(g) + 21/2 HN(CH3)2(g) + 6 HCN(g) + 9/2 NH3(g)", "electronic energy, and free energy at 200, 300 and 400 °C with each gas at 1 bar, in eV": {"rev-vdW-DF2": [-3.7, -12.8, -14.53, -16.26], "r²SCAN+rVV10": [-3.62, -12.71, -14.45, -16.18], "optB88-vdW": [-4.46, -13.55, -15.29, -17.02], "RPBE": [-6.89, -15.98, -17.72, -19.45]}, "agreement": "The functionals agree on the sign at 300 °C, where they differ by up to 3.27 eV, or 21% of its mean size.", "by_other_methods": {"about": "Enthalpy at 298 K, partly from measurement. The gases and the solid's free atoms are in each method, in Gaussians, with rev-vdW-DF2's vibrations. The atoms condense by their elements' measured enthalpies of sublimation (CRC Handbook, 2000), and a compound forms from its elements in rev-vdW-DF2. It has no spin–orbit coupling, whose lowering of a heavy atom would put deposition further downhill. No rate or simulation uses it. Against the tabulated enthalpies of 12 reductions of gaseous halides and oxides by H₂, the mean absolute error was 0.46 eV (20% of the mean size) in ωB97M-V, 0.55 (23%) in ωB97M(2) and 0.35 (15%) in CCSD(T). So ωB97M-V missed our pass mark (0.5 eV and 15%). On the 26 reactions by which the slabs' methods were checked, the mean absolute error was 0.72 eV (21% of the mean size) in ωB97M-V, 0.85 (25%) in ωB97M(2) and 0.32 (9.4%) in CCSD(T). On the 3 that burn ligands, the mean absolute error was 1.68 eV (2.7% of the mean size) in ωB97M-V, 1.68 (2.7%) in ωB97M(2) and 0.32 (2.1%) in CCSD(T) (on the 1 that gave a value). No scored case had Rh or Ir.", "enthalpy_at_25_°C_eV": {"CCSD(T)": -6.12, "ωB97M-V": -5.48, "ωB97M(2)": -5.18}}}, "doses": [{"dose": "Ir(MeCp)(chd)", "sum": "Ir(MeCp)(chd)(g) + 5 CN* + N* → Ir(s) + C6H6(g) + CCHCHCHC* + 6 HCN(g)", "steps": [{"step": "Ir(MeCp)(chd)(g) → Ir(MeCp)(chd)*", "rev-vdW-DF2": [-1.18, 0.0, 3.6, 3.6, 3.6], "r²SCAN+rVV10": [-1.57, 0.0, 3.6, 3.6, 3.6], "optB88-vdW": [-1.26, 0.0, 3.6, 3.6, 3.6], "RPBE": [0.53, 0.53, -7.6, -6.5, -5.7]}, {"step": "Ir(MeCp)(chd)* → Ir(chd)* + (MeCp)*", "note": "Its top isn't a converged saddle, but is held where a learned potential's was.", "rev-vdW-DF2": [-2.94, 0.32, 9.7, 10.1, 10.4], "r²SCAN+rVV10": [-3.18, 0.25, 10.5, 10.8, 11.0], "optB88-vdW": [-2.81, 0.43, 8.5, 9.1, 9.6], "RPBE": [-2.25, 1.01, 2.3, 4.0, 5.2], "log10_prefactor": 12.9}, {"step": "Ir(chd)* → Ir(cyclo[CH2CHCHCHCHCH])* + H*", "rev-vdW-DF2": [-0.08, 0.57, 8.1, 8.8, 9.4], "r²SCAN+rVV10": [-0.14, 0.59, 7.8, 8.7, 9.2], "optB88-vdW": [-0.04, 0.58, 8.0, 8.8, 9.3], "RPBE": [0.04, 0.87, 4.9, 6.2, 7.2], "bonds_at_the_saddle": "C–H 1.53 Å", "log10_prefactor": 13.9}, {"step": "Ir(cyclo[CH2CHCHCHCHCH])* → Ir* + cyclo[CH2CHCHCHCHCH]*", "rev-vdW-DF2": [0.1, 0.68, 4.5, 5.6, 6.4], "r²SCAN+rVV10": [0.0, 0.62, 5.2, 6.2, 6.9], "optB88-vdW": [0.19, 0.78, 3.5, 4.8, 5.7], "RPBE": [0.91, 1.55, -4.7, -2.0, -0.1], "bonds_at_the_saddle": "Ir–C 2.31 Å", "log10_prefactor": 11.6}, {"step": "cyclo[CH2CHCHCHCHCH]* → C6H6* + H*", "rev-vdW-DF2": [-0.47, 0.44, 9.3, 9.9, 10.4], "r²SCAN+rVV10": [-0.54, 0.41, 9.6, 10.2, 10.6], "optB88-vdW": [-0.41, 0.54, 8.2, 9.0, 9.6], "RPBE": [-0.35, 0.55, 8.1, 9.0, 9.6], "bonds_at_the_saddle": "C–H 1.50 Å", "log10_prefactor": 13.8}, {"step": "(MeCp)* → cyclo[C(CH2)CHCHCHCH]* + H*", "rev-vdW-DF2": [-0.49, 0.51, 9.1, 9.9, 10.4], "r²SCAN+rVV10": [-0.62, 0.43, 9.9, 10.5, 11.0], "optB88-vdW": [-0.43, 0.61, 8.0, 9.0, 9.6], "RPBE": [-0.32, 0.66, 7.5, 8.5, 9.3], "bonds_at_the_saddle": "C–H 1.38 Å", "log10_prefactor": 14.3}, {"step": "cyclo[C(CH2)CHCHCHCH]* → cyclo[C(CH)CHCHCHCH]* + H*", "rev-vdW-DF2": [0.59, 1.1, 2.6, 4.4, 5.7], "r²SCAN+rVV10": [0.54, 1.11, 2.6, 4.4, 5.7], "optB88-vdW": [0.68, 1.21, 1.4, 3.4, 4.9], "RPBE": [0.67, 1.19, 1.7, 3.7, 5.1], "bonds_at_the_saddle": "C–H 1.51 Å", "log10_prefactor": 14.1}, {"step": "C6H6* → C6H6(g)", "rev-vdW-DF2": [2.29, 2.29, -6.0, -1.8, 1.1], "r²SCAN+rVV10": [2.73, 2.73, -10.8, -5.8, -2.3], "optB88-vdW": [2.04, 2.04, -3.4, 0.3, 2.9], "RPBE": [0.5, 0.5, 13.0, 13.1, 13.1], "log10_prefactor": 18.3}, {"step": "cyclo[C(CH)CHCHCHCH]* → cyclo[C(C)CHCHCHCH]* + H*", "rev-vdW-DF2": [0.02, 0.63, 7.7, 8.7, 9.4], "r²SCAN+rVV10": [-0.04, 0.61, 8.0, 8.9, 9.6], "optB88-vdW": [0.08, 0.71, 6.9, 8.0, 8.8], "RPBE": [0.07, 0.69, 7.1, 8.2, 9.0], "bonds_at_the_saddle": "C–H 1.49 Å", "log10_prefactor": 14.3}, {"step": "cyclo[C(C)CHCHCHCH]* → cyclo[C(C)CCHCHCH]* + H*", "rev-vdW-DF2": [0.34, 0.98, 4.6, 6.3, 7.4], "r²SCAN+rVV10": [0.34, 1.02, 4.2, 5.9, 7.1], "optB88-vdW": [0.28, 0.96, 4.9, 6.5, 7.6], "RPBE": [0.17, 0.84, 6.1, 7.5, 8.5], "bonds_at_the_saddle": "C–H 1.47 Å", "log10_prefactor": 14.9}, {"step": "cyclo[C(C)CCHCHCH]* → CCHCHCHCC*", "rev-vdW-DF2": [-0.29, 0.95, 4.1, 5.8, 7.0], "r²SCAN+rVV10": [-0.3, 1.03, 3.2, 5.1, 6.4], "optB88-vdW": [-0.37, 0.93, 4.3, 6.0, 7.2], "RPBE": [-0.51, 0.8, 5.7, 7.1, 8.2], "bonds_at_the_saddle": "C–C 1.96 Å", "log10_prefactor": 14.2}, {"step": "CCHCHCHCC* → CCHCHCHC* + C*", "rev-vdW-DF2": [-0.56, 0.9, 4.0, 5.6, 6.7], "r²SCAN+rVV10": [-0.75, 0.92, 3.8, 5.4, 6.6], "optB88-vdW": [-0.4, 1.0, 3.0, 4.8, 6.0], "RPBE": [-0.23, 1.04, 2.5, 4.4, 5.7], "bonds_at_the_saddle": "C–C 1.92 Å", "log10_prefactor": 13.5}, {"step": "CN* + H* → HCN*", "times": "5", "rev-vdW-DF2": [-0.1, 0.95, 2.7, 4.4, 5.6], "r²SCAN+rVV10": [0.01, 1.07, 1.4, 3.3, 4.7], "optB88-vdW": [-0.05, 1.04, 1.8, 3.6, 4.9], "RPBE": [-0.02, 1.02, 2.0, 3.8, 5.1], "bonds_at_the_saddle": "C–H 1.32 Å", "log10_prefactor": 12.8}, {"step": "C* + H* → CH*", "rev-vdW-DF2": [-0.47, 0.63, 6.5, 7.6, 8.4], "r²SCAN+rVV10": [-0.37, 0.68, 6.0, 7.2, 8.1], "optB88-vdW": [-0.5, 0.66, 6.2, 7.3, 8.2], "RPBE": [-0.54, 0.62, 6.6, 7.7, 8.5], "bonds_at_the_saddle": "C–H 1.53 Å", "log10_prefactor": 13.2}, {"step": "CH* + N* → HCN*", "rev-vdW-DF2": [0.89, 1.75, -5.2, -1.9, 0.4], "r²SCAN+rVV10": [0.99, 1.85, -6.3, -2.8, -0.4], "optB88-vdW": [0.82, 1.75, -5.2, -2.0, 0.3], "RPBE": [0.8, 1.7, -4.7, -1.5, 0.7], "bonds_at_the_saddle": "C–N 1.71 Å", "log10_prefactor": 13.5}, {"step": "HCN* → HCN(g)", "times": "6", "rev-vdW-DF2": [1.42, 1.42, 2.4, 5.0, 6.7], "r²SCAN+rVV10": [1.67, 1.67, -0.2, 2.8, 4.9], "optB88-vdW": [1.27, 1.27, 3.9, 6.2, 7.8], "RPBE": [0.67, 0.67, 10.3, 11.5, 12.3], "log10_prefactor": 17.4}, {"step": "Ir* → Ir(s)", "reaction_energy_eV": {"rev-vdW-DF2": -1.83, "r²SCAN+rVV10": -1.93, "optB88-vdW": -1.73, "RPBE": -1.72}}]}, {"dose": "(CH3)2NNH2", "sum": "21/2 (CH3)2NNH2(g) + CCHCHCHC* → 21/2 HN(CH3)2(g) + 9/2 NH3(g) + 5 CN* + N*", "steps": [{"step": "(CH3)2NNH2(g) → (CH3)2NNH2*", "times": "21/2", "rev-vdW-DF2": [-1.85, 0.0, 5.0, 5.0, 4.9], "r²SCAN+rVV10": [-2.19, 0.0, 5.0, 5.0, 4.9], "optB88-vdW": [-1.83, 0.0, 5.0, 5.0, 4.9], "RPBE": [-0.47, 0.0, 3.8, 3.1, 2.7]}, {"step": "(CH3)2NNH2* → N(CH3)2* + NH2*", "times": "21/2", "rev-vdW-DF2": [-0.88, 0.2, 11.5, 11.8, 12.0], "r²SCAN+rVV10": [-0.96, 0.29, 10.6, 11.0, 11.3], "optB88-vdW": [-0.86, 0.17, 11.9, 12.1, 12.2], "RPBE": [-0.81, 0.2, 11.5, 11.8, 12.0], "bonds_at_the_saddle": "N–N 1.90 Å", "log10_prefactor": 13.5}, {"step": "CCHCHCHC* → CHCHCHC* + C*", "rev-vdW-DF2": [0.59, 1.66, -4.9, -1.9, 0.2], "r²SCAN+rVV10": [0.45, 1.64, -4.8, -1.8, 0.3], "optB88-vdW": [0.71, 1.67, -5.1, -2.1, 0.1], "RPBE": [0.73, 1.72, -5.6, -2.5, -0.3], "bonds_at_the_saddle": "C–C 2.58 Å", "log10_prefactor": 12.6}, {"step": "CHCHCHC* → CCHCHC* + H*", "rev-vdW-DF2": [-0.28, 0.32, 11.0, 11.4, 11.7], "r²SCAN+rVV10": [-0.36, 0.27, 11.6, 11.9, 12.1], "optB88-vdW": [-0.21, 0.43, 9.9, 10.5, 11.0], "RPBE": [-0.22, 0.39, 10.3, 10.8, 11.2], "bonds_at_the_saddle": "C–H 1.46 Å", "log10_prefactor": 14.3}, {"step": "CCHCHC* → CHCHC* + C*", "rev-vdW-DF2": [0.53, 1.65, -3.9, -0.9, 1.2], "r²SCAN+rVV10": [0.42, 1.69, -4.3, -1.3, 0.9], "optB88-vdW": [0.54, 1.65, -4.0, -0.9, 1.2], "RPBE": [0.57, 1.69, -4.3, -1.2, 0.9], "bonds_at_the_saddle": "C–C 2.13 Å", "log10_prefactor": 13.6}, {"step": "CHCHC* → CHC* + CH*", "rev-vdW-DF2": [0.0, 1.27, 0.6, 2.9, 4.5], "r²SCAN+rVV10": [-0.08, 1.32, 0.2, 2.5, 4.1], "optB88-vdW": [0.05, 1.3, 0.4, 2.7, 4.3], "RPBE": [0.01, 1.29, 0.5, 2.8, 4.4], "bonds_at_the_saddle": "C–C 2.00 Å", "log10_prefactor": 14.1}, {"step": "CHC* → CH* + C*", "rev-vdW-DF2": [-0.72, 0.72, 5.1, 6.4, 7.3], "r²SCAN+rVV10": [-0.79, 0.73, 5.1, 6.4, 7.3], "optB88-vdW": [-0.68, 0.74, 5.0, 6.3, 7.2], "RPBE": [-0.65, 0.76, 4.8, 6.1, 7.1], "bonds_at_the_saddle": "C–C 2.29 Å", "log10_prefactor": 12.8}, {"step": "NH2* → NH* + H*", "times": "3/2", "rev-vdW-DF2": [-0.21, 1.04, 3.8, 5.5, 6.6], "r²SCAN+rVV10": [-0.25, 1.05, 3.7, 5.4, 6.6], "optB88-vdW": [-0.19, 1.1, 3.2, 5.0, 6.2], "RPBE": [-0.15, 1.13, 2.9, 4.7, 6.0], "bonds_at_the_saddle": "N–H 1.36 Å", "log10_prefactor": 14.6}, {"step": "2 NH2* → NH3* + NH*", "times": "9/2", "rev-vdW-DF2": [-0.52, 0.51, 9.2, 9.9, 10.4], "r²SCAN+rVV10": [-0.5, 0.57, 8.5, 9.3, 9.9], "optB88-vdW": [-0.53, 0.5, 9.3, 10.0, 10.5], "RPBE": [-0.59, 0.45, 9.8, 10.4, 10.9], "bonds_at_the_saddle": "N–H 1.23 Å, H–N 1.35 Å", "log10_prefactor": 14.4}, {"step": "NH3* → NH3(g)", "times": "9/2", "rev-vdW-DF2": [1.3, 1.3, 2.8, 4.9, 6.5], "r²SCAN+rVV10": [1.48, 1.48, 0.9, 3.4, 5.2], "optB88-vdW": [1.28, 1.28, 3.1, 5.2, 6.7], "RPBE": [0.74, 0.74, 8.8, 9.9, 10.7], "log10_prefactor": 16.4}, {"step": "CH* → C* + H*", "times": "2", "rev-vdW-DF2": [0.47, 1.1, 2.6, 4.5, 5.8], "r²SCAN+rVV10": [0.37, 1.05, 3.2, 4.9, 6.2], "optB88-vdW": [0.5, 1.17, 1.9, 3.9, 5.3], "RPBE": [0.54, 1.17, 1.9, 3.9, 5.3], "bonds_at_the_saddle": "C–H 1.53 Å", "log10_prefactor": 14.2}, {"step": "NH* → H* + N*", "times": "6", "rev-vdW-DF2": [0.21, 1.19, 2.1, 4.1, 5.5], "r²SCAN+rVV10": [0.14, 1.21, 2.0, 4.0, 5.4], "optB88-vdW": [0.23, 1.24, 1.6, 3.7, 5.1], "RPBE": [0.23, 1.2, 2.1, 4.1, 5.5], "bonds_at_the_saddle": "N–H 1.41 Å", "log10_prefactor": 14.6}, {"step": "N(CH3)2* + H* → HN(CH3)2*", "times": "21/2", "rev-vdW-DF2": [-0.33, 0.76, 5.8, 7.2, 8.1], "r²SCAN+rVV10": [-0.28, 0.91, 4.2, 5.8, 7.0], "optB88-vdW": [-0.39, 0.74, 6.0, 7.3, 8.3], "RPBE": [-0.54, 0.65, 7.0, 8.1, 8.9], "bonds_at_the_saddle": "N–H 1.62 Å", "log10_prefactor": 13.8}, {"step": "HN(CH3)2* → HN(CH3)2(g)", "times": "21/2", "rev-vdW-DF2": [1.56, 1.56, 1.8, 4.5, 6.3], "r²SCAN+rVV10": [1.81, 1.81, -0.8, 2.3, 4.5], "optB88-vdW": [1.58, 1.58, 1.6, 4.3, 6.2], "RPBE": [0.54, 0.54, 12.6, 13.1, 13.1], "log10_prefactor": 18.2}, {"step": "C* + N* → CN*", "times": "5", "rev-vdW-DF2": [0.52, 2.03, -7.8, -4.0, -1.4], "r²SCAN+rVV10": [0.6, 2.18, -9.3, -5.3, -2.5], "optB88-vdW": [0.37, 2.03, -7.7, -4.0, -1.4], "RPBE": [0.28, 1.96, -7.0, -3.4, -0.8], "bonds_at_the_saddle": "C–N 1.79 Å", "log10_prefactor": 13.8}]}]}, "competing_reactions": {"fastest_steps_of_each_reactant_and_ligand": {"Ir(MeCp)(chd)*": [{"step": "Ir(MeCp)(chd)* → Ir(chd)* + (MeCp)*", "values": "as above"}, {"step": "Ir(MeCp)(chd)* → Ir(cyclo[CH2CHCHCHCHCH])(MeCp)* + H*", "rev-vdW-DF2": [-2.83, 0.49, 8.9, 9.8, 10.4], "r²SCAN+rVV10": [-3.16, 0.63, 7.4, 8.5, 9.3], "optB88-vdW": [-2.6, 0.49, 9.0, 9.8, 10.4], "RPBE": [-1.2, 0.03, 13.0, 13.1, 13.1], "bonds_at_the_saddle": "C–H 1.60 Å", "log10_prefactor": 14.1}, {"step": "Ir(MeCp)(chd)* → Ir(cyclo[C(CH2)CHCHCHCH])(chd)* + H*", "rev-vdW-DF2": [-2.82, 0.6, 7.7, 8.8, 9.5], "r²SCAN+rVV10": [-3.1, 0.62, 7.5, 8.6, 9.3], "optB88-vdW": [-2.63, 0.71, 6.6, 7.8, 8.7], "RPBE": [-1.71, 0.58, 8.0, 9.0, 9.7], "bonds_at_the_saddle": "C–H 1.44 Å", "log10_prefactor": 14.1}, {"step": "Ir(MeCp)(chd)* → Ir(MeCp)(chd)(g)", "rev-vdW-DF2": [1.18, 1.18, 5.9, 8.1, 9.6], "r²SCAN+rVV10": [1.57, 1.57, 1.8, 4.6, 6.6], "optB88-vdW": [1.26, 1.26, 5.0, 7.3, 8.9], "RPBE": [-0.53, 0.0, 13.0, 13.1, 13.1], "log10_prefactor": 18.5}], "(CH3)2NNH2*": [{"step": "(CH3)2NNH2* → N(CH3)2* + NH2*", "values": "as above"}, {"step": "(CH3)2NNH2* → CH3N(CH2)NH2* + H*", "rev-vdW-DF2": [-0.43, 0.74, 7.0, 8.1, 8.9], "r²SCAN+rVV10": [-0.52, 0.77, 6.7, 7.9, 8.7], "optB88-vdW": [-0.35, 0.8, 6.3, 7.6, 8.4], "RPBE": [-0.29, 0.68, 7.5, 8.6, 9.3], "bonds_at_the_saddle": "C–H 1.52 Å", "log10_prefactor": 14.6}, {"step": "(CH3)2NNH2* → (CH3)2NNH2(g)", "rev-vdW-DF2": [1.85, 1.85, -0.4, 2.8, 5.0], "r²SCAN+rVV10": [2.19, 2.19, -4.1, -0.2, 2.4], "optB88-vdW": [1.83, 1.83, -0.2, 3.0, 5.2], "RPBE": [0.47, 0.47, 13.0, 13.1, 13.1], "log10_prefactor": 19.0}], "(MeCp)*": [{"step": "(MeCp)* → cyclo[C(CH2)CHCHCHCH]* + H*", "values": "as above"}], "chd*": [{"step": "chd* → cyclo[CH2CHCHCHCHCH]* + H*", "rev-vdW-DF2": [-0.48, 0.44, 9.2, 9.8, 10.3], "r²SCAN+rVV10": [-0.6, 0.4, 9.6, 10.2, 10.6], "optB88-vdW": [-0.42, 0.53, 8.2, 9.0, 9.6], "RPBE": [-0.35, 0.56, 7.9, 8.8, 9.4], "bonds_at_the_saddle": "C–H 1.48 Å", "log10_prefactor": 13.7}, {"step": "chd* → chd(g)", "rev-vdW-DF2": [2.53, 2.53, -7.9, -3.2, 0.0], "r²SCAN+rVV10": [2.96, 2.96, -12.5, -7.0, -3.3], "optB88-vdW": [2.38, 2.38, -6.3, -1.9, 1.1], "RPBE": [0.81, 0.81, 10.5, 11.9, 12.9], "log10_prefactor": 19.0}]}, "the_precursor_alone": {"about": "One dose and purge of the precursor on the clean face at 400 °C, in rev-vdW-DF2's simulation.", "gases_given_off_less_taken_up_per_nm2": {"H2(g)": 6.2, "Ir(MeCp)(chd)(g)": -1.7, "C6H6(g)": 0.55}, "left_on_each_nm2": {"CCHCHCHC*": 2.6, "CCHCHC*": 0.82, "C*": 0.56}, "one_of_its_routes": "Ir(MeCp)(chd)(g) → Ir(s) + C6H6(g) + CCHCHCHC* + 3 H2(g) + C*", "steps": [{"step": "Ir(MeCp)(chd)(g) → Ir(MeCp)(chd)*", "values": "as above"}, {"step": "Ir(MeCp)(chd)* → Ir(chd)* + (MeCp)*", "values": "as above"}, {"step": "Ir(chd)* → Ir(cyclo[CH2CHCHCHCHCH])* + H*", "values": "as above"}, {"step": "Ir(cyclo[CH2CHCHCHCHCH])* → Ir* + cyclo[CH2CHCHCHCHCH]*", "values": "as above"}, {"step": "cyclo[CH2CHCHCHCHCH]* → C6H6* + H*", "values": "as above"}, {"step": "(MeCp)* → cyclo[C(CH2)CHCHCHCH]* + H*", "values": "as above"}, {"step": "cyclo[C(CH2)CHCHCHCH]* → cyclo[C(CH)CHCHCHCH]* + H*", "values": "as above"}, {"step": "C6H6* → C6H6(g)", "values": "as above"}, {"step": "cyclo[C(CH)CHCHCHCH]* → cyclo[C(C)CHCHCHCH]* + H*", "values": "as above"}, {"step": "cyclo[C(C)CHCHCHCH]* → cyclo[C(C)CCHCHCH]* + H*", "values": "as above"}, {"step": "cyclo[C(C)CCHCHCH]* → CCHCHCHCC*", "values": "as above"}, {"step": "CCHCHCHCC* → CCHCHCHC* + C*", "values": "as above"}, {"step": "2 H* → H2*", "times": "3", "rev-vdW-DF2": [0.96, 1.01, 4.0, 6.0, 7.3], "r²SCAN+rVV10": [1.18, 1.19, 2.2, 4.4, 6.0], "optB88-vdW": [0.88, 0.95, 4.7, 6.5, 7.8], "RPBE": [0.77, 0.93, 4.9, 6.7, 7.9], "bonds_at_the_saddle": "H–H 0.76 Å", "log10_prefactor": 14.9}, {"step": "H2* → H2(g)", "times": "3", "rev-vdW-DF2": [0.05, 0.05, 11.1, 11.0, 11.0], "r²SCAN+rVV10": [0.06, 0.06, 11.0, 10.9, 10.9], "optB88-vdW": [0.06, 0.06, 11.0, 10.9, 10.9], "RPBE": [-0.02, 0.0, 11.8, 11.6, 11.5], "log10_prefactor": 11.4}, {"step": "Ir* → Ir(s)", "values": "as above"}]}, "by_thermodynamics": {"about": "Each reactant's most favourable overall reaction by itself or with the film, whatever its rate, among the calculated solids and this network's gases, by rev-vdW-DF2's free energy at 300 °C.", "Ir(MeCp)(chd)": {"reaction": "Ir(MeCp)(chd)(g) → Ir(s) + 33/4 C(s) + 15/4 CH4(g)", "electronic energy, and free energy at 200, 300 and 400 °C with each gas at 1 bar, in eV": {"rev-vdW-DF2": [-5.45, -7.22, -7.55, -7.87], "r²SCAN+rVV10": [-5.63, -7.41, -7.73, -8.05], "optB88-vdW": [-5.64, -7.41, -7.74, -8.06], "RPBE": [-4.45, -6.23, -6.56, -6.87]}, "agreement": "The functionals agree on the sign at 300 °C, where they differ by up to 1.18 eV, or 16% of its mean size."}, "(CH3)2NNH2": {"reaction": "(CH3)2NNH2(g) → N2(g) + 2 CH4(g)", "electronic energy, and free energy at 200, 300 and 400 °C with each gas at 1 bar, in eV": {"rev-vdW-DF2": [-1.71, -3.26, -3.54, -3.81], "r²SCAN+rVV10": [-1.76, -3.32, -3.59, -3.87], "optB88-vdW": [-1.83, -3.38, -3.66, -3.94], "RPBE": [-2.3, -3.86, -4.13, -4.41]}, "agreement": "The functionals agree on the sign at 300 °C, where they differ by up to 0.59 eV, or 16% of its mean size."}}, "decomposition_in_the_gas": {"method": "Single points in Gaussian bases in our DFT code, on PBE0-D3(BJ) structures, for the single steps that a search with the learned potential OrbMol-v2 found likeliest. Saddles have transition-state theory's rates, and bonds that break without one a ceiling, from rejoining at every collision. The rates are for 10 Pa of the vapour in 100 Pa of N2, and are forward ones alone, so less is lost where the products rejoin. Surfaces, chains and routes of several steps aren't counted, and can be far faster. Against 5 measured rates of silanes' and aluminium alkyls' eliminations at high pressure, the rates were off by a mean factor of 18.1 in ωB97M-V, 19.8 in PBE0-D3(BJ) and 86.0 in r²SCAN-D4. As free-energy barriers, in ωB97M-V, 8 differences between them of over 0.2 eV (0.68 on average) were 29% off, and 100% had the right sign. So ωB97M-V missed our pass mark (tenfold, with differences under 50% off and 85% right in sign). No transition metal's rate was checked, nor the slowing at low pressure. These rates aren't in the simulation.", "Ir(MeCp)(chd)": {"fastest_at_400_°C": "Ir(MeCp)(chd) → IrH(chd) + cyclo[C(CH2)CHCHCHCH]", "doubts": ["A cyclic diene can pass its hydrogens to the metal and on to another ligand, or lose them as H2, in several steps, which the total lacks."], "log10 of a ceiling on the calculated channels' forward rate per second at 200, 300 and 400 °C": {"ωB97M-V": [-22.2, -14.9, -9.7], "PBE0-D3(BJ)": [-22.1, -14.8, -9.7], "r²SCAN-D4": [-19.7, -12.8, -7.9], "ωB97M(2)": [-24.3, -16.7, -11.3], "CCSD(T)": [-21.0, -13.8, -8.8]}}, "(CH3)2NNH2": {"fastest_at_400_°C": "(CH3)2NNH2 → N(CH3)2 + NH2", "log10 of a ceiling on the calculated channels' forward rate per second at 200, 300 and 400 °C": {"ωB97M-V": [-9.6, -4.9, -1.7], "PBE0-D3(BJ)": [-8.5, -4.0, -1.1], "r²SCAN-D4": [-6.3, -2.5, 0.1], "ωB97M(2)": [-10.2, -5.3, -2.0], "CCSD(T)": [-9.4, -4.7, -1.6]}}}}, "simulated_growth": {"about": "Simulated every 25 °C. Growth is the metal's atoms a nm² in the last cycle, and counts from 0.15. It's unlimited, as in chemical vapour deposition, if it's over 30 or if a dose of the precursor by itself still deposits over a quarter as much after 200 to 1,900 s of it, on the shared steps, which lack any traps or routes that this cycle's add. That deposit may then still be changing, by tenfold or more. What one reactant deposits otherwise is named at about that share, and etching is a net loss of the metal. Such rates assume an endless supply of gas. Self-limited growth needn't be saturated, since the cycle may clear the residues that stop a reactant by itself. A window is where growth is self-limited, the metal's share of the deposit is within 9 at.% of the film's, the precursor doesn't go on depositing with its residues, and no foreign solid is named. One is named only if it's favoured at the end of every dose (in unlimited growth, of the precursor's), among the elements and the incomplete set of compounds, nearly all binary, that were calculated. The face also has to hold over one atom a nm² of each of its foreign elements, even if only in whole ligands, so a solid may be favoured within a window too. Of several, the one that gains most for each of its atoms is named, though another may be more stable. Wherever growth passed those tests as self-limited, up to five cycles were also run with the precursor's dose 100 times as long, and likewise with that of any co-reactant with Al or Zn. The precursor's part of a deposit is its metal, and that co-reactant's is all the rest. Unless that part was then under 4.5 atoms a nm², or under 7.5 times the usual growth, whole runs followed with the dose 10 and 100 times as long, and one that swings gives its mean. A rise from one length to the next is steep if each usual dose's length adds over 0.15 atoms a nm², and over a quarter of the usual growth. Growth doesn't count as self-limited where that part passes 45 atoms a nm² (80 for the precursor on a metal, with a co-reactant of Si or B, or with one of Al or Zn where the precursor alone deposits under 0.15) with or after a steep rise, even if it then levels off. Where the hundredfold dose gave under 45, but over 13.5 and over 22.5 times the usual growth, a dose 1,000 times as long was run too, which counts only if its own rise is steep. All those runs start from the clean face, which a longer dose can poison sooner, so a rise can be missed. The amounts are given up to 400 °C, and not for the further runs. All four functionals put every checked deposition from a halide, a carbonyl or RuO4 too far uphill, by about half of its enthalpy's mean size, so a lack of growth, or etching, may be false even where they agree.", "doubt": "The precursor's carbon has no sink in the model's main runs, so any that stays shuts the face, and limits the growth by assumption. A lack of deposition by the precursor alone, or a window's upper end, is therefore no sign that it's stable. In the other limit, if its carbon can also become graphite with no barrier, which may be too easy, the precursor alone first goes on depositing at 425 °C in rev-vdW-DF2. Only bare C atoms and chains become graphite, so any other fragments can jam the face, and delay that by over 100 K.", "rev-vdW-DF2": {"outcomes": {"50 to 650 °C": "no growth of Ir, with solid C favoured"}, "°C": [100, 150, 200, 250, 300, 350, 400], "Ir in a cycle": [0, 0, 0, 0, 0, 0, 0.037], "Ir from the precursor alone, with no sink for its carbon": [0, 0, 0, 0, 0, 0, 0], "Ir from the precursor alone, if its residues can form solids, and its carbon graphite, with no barrier": [0, 0, 0, 0, 0, 0, 0], "C left in broken ligands by its first dose": [15, 14, 15, 15, 17, 18, 17], "at_400_°C_where_the_cycles_give_no_growth": {"left_on_each_nm2": {"N*": 4.4, "CCHCHC*": 2.3, "CCHCHCHC*": 1.8, "CN*": 0.056}, "most_limiting_step": "CH* + N* → HCN*, in the dose and purge of (CH3)2NNH2. Its barrier on the bare face is 1.75 eV. Made ten times faster both ways, it raises the growth a few cycles later from 0.037 to 0.094, the most of 56 tried that pile up no residue. Over the last 20 of 200 more cycles the mean growth is 0.074 with that haste, and 0.037 without."}}, "r²SCAN+rVV10": {"outcomes": {"50 to 475 °C": "no growth of Ir, with solid C favoured", "500 to 575 °C": "self-limited growth, with solid C favoured", "600 to 650 °C": "no growth of Ir, with solid C favoured"}, "°C": [100, 150, 200, 250, 300, 350, 400], "Ir in a cycle": [0, 0, 0, 0, 0, 0, 0], "Ir from the precursor alone, with no sink for its carbon": [0, 0, 0, 0, 0, 0, 0], "Ir from the precursor alone, if its residues can form solids, and its carbon graphite, with no barrier": [0, 0, 0, 0, 0, 0, 0], "C left in broken ligands by its first dose": [15, 16, 16, 16, 18, 19, 19], "at_400_°C_where_the_cycles_give_no_growth": {"left_on_each_nm2": {"N*": 5.2, "CCHCHCHC*": 3.2, "CCHCHC*": 0.85}, "most_limiting_step": "CHCHC* → CHC* + CH*, in the dose and purge of (CH3)2NNH2. Its barrier on the bare face is 1.32 eV. Made ten times faster both ways, it raises the growth a few cycles later from 0.0014 to 0.0037, the most of 51 tried that pile up no residue. Over the last 20 of 200 more cycles the mean growth is 0.0037 with that haste, and 0.0014 without."}}, "optB88-vdW": {"outcomes": {"50 to 425 °C": "no growth of Ir, with solid C favoured", "450 to 500 °C": "self-limited growth, with solid C favoured", "525 to 650 °C": "no growth of Ir, with solid C favoured"}, "°C": [100, 150, 200, 250, 300, 350, 400], "Ir in a cycle": [0, 0, 0, 0, 0, 0, 0.023], "Ir from the precursor alone, with no sink for its carbon": [0.018, 0, 0, 0, 0, 0, 0], "Ir from the precursor alone, if its residues can form solids, and its carbon graphite, with no barrier": [0.025, 0, 0, 0, 0, 0, 1.5], "C left in broken ligands by its first dose": [13, 16, 16, 17, 18, 19, 18], "at_400_°C_where_the_cycles_give_no_growth": {"left_on_each_nm2": {"N*": 4.2, "CCHCHCHC*": 2.3, "CCHCHC*": 1.7, "CN*": 0.13}, "most_limiting_step": "CHCHC* → CHC* + CH*, in the dose and purge of Ir(MeCp)(chd). Its barrier on the bare face is 1.30 eV. Made ten times faster both ways, it raises the growth a few cycles later from 0.023 to 0.086, the most of 56 tried that pile up no residue. Over the last 20 of 200 more cycles the mean growth is 0.077 with that haste, and 0.023 without."}}, "RPBE": {"outcomes": {"50 to 250 °C": "no growth of Ir, with solid C favoured", "275 to 650 °C": "no growth of Ir"}, "°C": [100, 150, 200, 250, 300, 350, 400], "Ir in a cycle": [0, 0, 0, 0, 0, 0, 0], "Ir from the precursor alone, with no sink for its carbon": [0, 0, 0, 0, 0, 0, 0], "Ir from the precursor alone, if its residues can form solids, and its carbon graphite, with no barrier": [0, 0, 0, 0, 0, 0, 0], "C left in broken ligands by its first dose": [0, 0, 0, 0, 0, 0, 0], "at_400_°C_where_the_cycles_give_no_growth": {"left_on_each_nm2": {"N*": 3.9, "CN*": 0.34}, "most_limiting_step": "Ir(MeCp)(chd)* → Ir(cyclo[CH2CHCHCHCHCH])(MeCp)* + H*, in the dose and purge of Ir(MeCp)(chd). Its barrier on the bare face is 0.03 eV. Made ten times faster both ways, it raises the growth a few cycles later from 2.5e-05 to 4.5e-05, the most of 66 tried that pile up no residue. Over the last 20 of 200 more cycles the mean growth is 4.5e-05 with that haste, and 2.5e-05 without."}}, "rev-vdW-DF2, if every adsorbate crowds every other": {"50 °C": "no growth of Ir, with solid C favoured", "75 to 100 °C": "no growth of Ir", "125 to 400 °C": "no growth of Ir, with solid C favoured", "425 to 500 °C": "self-limited growth, with solid C favoured", "525 to 650 °C": "self-limited growth"}}, "one_simulated_cycle": {"about": "Cycle 100 of rev-vdW-DF2's simulation at 400 °C, on each nm². Only the largest amounts are given.", "doses": [{"dose": "Ir(MeCp)(chd)", "gases_given_off_less_taken_up": {"HCN(g)": 0.2, "N2(g)": 0.097, "H2(g)": 0.055, "Ir(MeCp)(chd)(g)": -0.037, "C6H6(g)": 0.037}, "left_after_its_purge": {"N*": 4.0, "CCHCHC*": 2.3, "CCHCHCHC*": 1.8}}, {"dose": "(CH3)2NNH2", "gases_given_off_less_taken_up": {"H2(g)": 1100, "(CH3)2NNH2(g)": -740, "CH3NCH2(g)": 670, "N2(g)": 290, "HCN(g)": 140, "NH3(g)": 86}, "left_after_its_purge": {"N*": 4.4, "CCHCHC*": 2.3, "CCHCHCHC*": 1.8, "CN*": 0.056}}]}, "simulated_window_up_to_400_°C": {"rev-vdW-DF2": "none", "r²SCAN+rVV10": "none", "optB88-vdW": "none", "RPBE": "none", "agreement": "No functional has one.", "rev-vdW-DF2, if every adsorbate crowds every other": "none"}}